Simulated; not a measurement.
{"material": "V₂H on 4H-SiC(0001)", "family": "contacts to silicon carbide", "design": {"semiconductor": "4H-SiC", "face": "(0001)", "contact": "V2H"}, "name": "V₂H on 4H-SiC(0001)", "semiconductor": "4H-SiC", "semiconductor_face": "(0001)", "contact": "V2H", "contact_structure": "relaxed from COD 2300580", "contact_space_group": "C2/m", "spin": "none, so any magnetic order is left out", "terminating_element": null, "segregated_element": null, "method": "Periodic cells of alternating semiconductor and contact, each with two interfaces and its own orientation of the contact, which takes the strain. The learned potential PET-MAD chose each cell's endings and arrangement. Our DFT code then relaxed all but the semiconductor's middle in r²SCAN (PAW, 480 eV). A barrier joins r²SCAN's Fermi level to the bulk's HSE06 band edges through the electrostatic potential in that middle, with spin–orbit coupling in the valence edge. It is the named face's, and the interface energy is the mean of that face's and the opposite one's. The interface energy is against the bulk semiconductor and the strained contact, whose strain energy is the learned potential's, at the chemical potentials given, which are in the middle of any range that is left free, and against the pure element for any added atoms. That with no reservoir has each cell at the potentials that favour it least, of those that the two crystals allow. A relaxation has settled once its forces are under 0.12 eV/Å and the next step promises under 0.03 eV, or once they are under 0.35 eV/Å and two steps have gained under 0.03 eV.", "check_against_measurements": {"summary": "This method failed its comparison with measurements on such contacts. Against 8 published barriers of cleanly laid or reacted contacts on bare 6H-SiC, it was 0.39 eV off (root mean square), and 0.18 eV too high on average. Seven more, on oxygen-covered 3C-SiC, were 0.71 eV too low. Over all 15, the difference between two contacts was 0.51 eV off, which is worse than the 0.41 eV of predicting none, and had the right sign in only 12 of 23 pairs that differ by 0.2 eV or more. Most compounds, and interface energies, are unchecked. The calculated gaps are 0.11 to 0.14 eV under the measured ones in Hara's thesis (Kyoto University). So these values are this method's, and aren't known to be a real contact's.", "properties": {}}, "notes": ["on this polar face the barrier is rough, as the potential's slope in the semiconductor's middle is followed in a straight line to the face", "every interface is clean and at 0 K; the search lets the outer 3 to 4 Å of each crystal mix, which for a reactive metal can take up most or all of the contact, as that may be only 11 Å thick", "the search is short and can miss the lowest arrangement, and the barriers have no image lowering or band bending", "the k-mesh is shifted to leave out the zone's centre, so states at a band's very edge aren't sampled; a negative barrier means that the Fermi level lies in the band, and its size is rough", "VASP supplied the band edges' small steps from the k-mesh to the true extrema, and the spin–orbit shift", "the search could add or remove outer atoms, so the element that meets the contact needn't be the one that usually ends this face"], "electron_barrier_eV": 0.66, "hole_barrier_eV": 2.47, "hse06_band_gap_eV": 3.14, "interface_energy_J_per_m2": 1.25, "interface_energy_with_no_reservoir_J_per_m2": 1.52, "values_are": "means over the cells", "cells_without_a_result": 0, "barrier_standard_error_eV": 0.16, "barrier_standard_error_is": "from the 0.27 eV by which such a contact's cells usually scatter", "chemical_potentials_against_the_elements_eV": {"Si": -0.36, "C": -0.36, "V": -0.13, "H": -0.27}, "cells": [{"contact_face": "(111)", "contact_strains_percent": [3.0, -3.6], "area_angstrom2": 41.0, "formula": "C41H22Si45V41", "electron_barrier_eV": 0.51, "hole_barrier_eV": 2.62, "interface_energy_J_per_m2": 1.08, "rough_electron_barrier_at_the_opposite_face_eV": 1.21, "k_mesh": [6, 4, 1], "largest_force_eV_per_angstrom": 0.193, "relaxation_settled": true, "thickest_mixed_layer_angstrom": 1.1, "contact_atoms": 63, "contact_atoms_over_3.6_angstrom_from_the_semiconductors": 37, "structure_from_the_learned_potential": {"lattice_angstrom": [[0.0, 5.327, 0.0], [-7.689, -2.664, 0.0], [-0.776, 1.921, 36.873]], "species": ["H", "H", "H", "H", "H", "V", "V", "V", "V", "V", "V", "H", "V", "V", "V", "V", "V", "V", "Si", "Si", "Si", "Si", "Si", "C", "C", "C", "C", "C", "Si", "Si", "Si", "Si", "Si", "C", "C", "C", "C", "C", "Si", "Si", "Si", "Si", "Si", "C", "C", "C", "C", "C", "Si", "Si", "Si", "Si", "Si", "C", "C", "C", "C", "C", "Si", "Si", "Si", "Si", "Si", "C", "C", "C", "C", "C", "Si", "Si", "Si", "Si", "Si", "C", "C", "C", "C", "C", "Si", "Si", "Si", "Si", "Si", "C", "C", "C", "C", "C", "Si", "Si", "Si", "Si", "Si", "C", "C", "C", "C", "C", "Si", "Si", "Si", "Si", "Si", "V", "V", "V", "V", "V", "H", "H", "H", "H", "C", "H", "H", "V", "V", "V", "V", "V", "V", "H", "V", "V", "V", "H", "H", "H", "V", "V", "V", "V", "V", "V", "H", "H", "H", "V", "V", "V", "V", "V", "V", "H", "H", "H", "V", "V", "V"], "cartesian_positions_angstrom": [[-7.31, -2.036, -16.386], [-6.515, -0.585, -14.129], [-2.463, 3.333, -14.132], [-7.42, 1.462, -14.138], [-4.954, 2.463, -14.085], [-1.798, -0.359, -13.718], [-4.3, -1.228, -13.689], [-0.586, 2.544, -13.718], [-3.136, 1.695, -13.679], [-5.633, 0.874, -13.646], [-6.9, -2.222, -13.65], [-1.18, 3.745, -12.567], [-1.202, 1.042, -11.557], [-6.246, -0.613, -11.534], [-4.962, 2.513, -11.526], [-3.72, 0.241, -11.526], [-7.553, 1.554, -11.507], [-2.482, 3.286, -11.469], [-4.543, -1.176, -9.757], [-0.222, 2.199, -9.756], [-1.592, 4.732, -9.746], [-5.954, 1.326, -9.735], [-3.094, 1.753, -9.735], [-0.036, 1.826, -7.891], [-6.128, 1.713, -7.882], [-4.598, -0.936, -7.879], [-1.548, 4.49, -7.857], [-3.079, 1.772, -7.852], [-6.164, -1.794, -7.31], [-0.006, 3.575, -7.228], [-4.599, 0.852, -7.225], [-3.064, 3.547, -7.225], [-1.539, 0.914, -7.216], [-1.535, 0.896, -5.34], [-6.16, -1.782, -5.394], [-7.692, 0.896, -5.348], [-3.071, 3.549, -5.345], [-4.609, 0.877, -5.347], [-7.685, -0.885, -4.723], [-4.619, -0.898, -4.725], [-6.151, 1.777, -4.726], [-1.538, 4.444, -4.713], [-3.075, 1.774, -4.712], [-7.69, -0.888, -2.836], [-4.614, -0.888, -2.836], [-6.152, 1.776, -2.836], [-1.538, 4.44, -2.836], [-3.076, 1.776, -2.836], [-6.152, 0.0, -2.205], [-3.076, 0.0, -2.205], [-4.614, 2.664, -2.205], [0.0, 0.0, -2.205], [-1.538, 2.664, -2.205], [-6.152, 0.0, -0.312], [-3.076, 0.0, -0.312], [-4.614, 2.664, -0.312], [0.0, 0.0, -0.312], [-1.538, 2.664, -0.312], [-7.69, -0.888, 0.312], [-4.614, -0.888, 0.312], [-6.152, 1.776, 0.312], [-1.538, 4.44, 0.312], [-3.076, 1.776, 0.312], [-7.69, -0.888, 2.199], [-4.614, -0.888, 2.199], [-6.152, 1.776, 2.199], [-1.538, 4.44, 2.199], [-3.076, 1.776, 2.199], [-1.538, 0.888, 2.83], [-6.152, -1.776, 2.83], [-7.69, 0.888, 2.83], [-3.076, 3.552, 2.83], [-4.614, 0.888, 2.83], [-1.537, 0.89, 4.732], [-6.15, -1.775, 4.733], [-7.689, 0.89, 4.732], [-3.075, 3.553, 4.733], [-4.613, 0.889, 4.733], [-7.689, -0.886, 5.344], [-4.613, -0.887, 5.345], [-6.151, 1.777, 5.345], [-1.538, 4.442, 5.344], [-3.076, 1.777, 5.345], [-6.15, 1.776, 7.248], [-1.538, 4.444, 7.247], [-4.612, -0.889, 7.25], [-3.075, 1.779, 7.25], [-7.689, -0.885, 7.248], [-3.076, 0.003, 7.863], [-7.687, 2.666, 7.863], [-1.538, 2.67, 7.862], [-6.148, 0.001, 7.863], [-4.615, 2.663, 7.868], [-6.147, -0.003, 9.768], [-7.682, 2.667, 9.77], [-1.542, 2.682, 9.771], [-4.619, 2.656, 9.778], [-3.087, 0.003, 9.779], [-7.69, -0.874, 10.359], [-3.078, 1.781, 10.366], [-1.539, 4.464, 10.368], [-4.612, -0.901, 10.38], [-6.156, 1.757, 10.394], [-0.065, 0.102, 12.195], [-6.114, -0.159, 12.2], [-1.587, 2.695, 12.19], [-4.597, 2.585, 12.224], [-3.02, 0.101, 12.273], [-6.137, -1.961, 12.667], [-3.139, 3.636, 12.683], [-4.685, 0.812, 12.69], [-0.371, 3.77, 13.107], [-1.436, 1.017, 13.222], [-6.179, -0.546, 13.936], [-4.543, 2.388, 14.069], [-0.159, 2.354, 14.343], [-3.757, 3.971, 14.43], [-1.197, 4.781, 14.481], [-5.103, 0.716, 14.483], [-6.313, 3.031, 14.51], [-2.721, 1.561, 14.6], [-1.856, 3.141, 14.881], [-3.237, -0.048, 16.631], [-5.813, -0.902, 16.611], [-0.647, 0.844, 16.633], [-5.178, 0.761, 16.331], [-7.688, -0.152, 16.943], [-2.636, 1.652, 16.542], [-4.452, 2.4, 16.648], [-6.978, 1.493, 16.546], [-1.834, 3.27, 16.658], [-2.639, 1.472, 18.793], [-5.171, 0.573, 18.806], [-0.039, 2.364, 18.754], [-4.464, 2.227, 18.482], [-7.061, 1.339, 19.13], [-1.887, 3.116, 18.495], [-3.79, 3.893, 18.752], [-6.351, 2.979, 18.751], [-1.232, 4.787, 18.748], [-2.071, 2.956, 20.979], [-4.542, 2.078, 20.978], [-7.054, 1.238, 20.967], [-3.863, 3.722, 21.34], [-6.345, 2.841, 20.592], [-1.361, 4.598, 21.296], [-3.183, 0.039, 20.916], [-5.681, -0.832, 20.941], [-0.629, 0.874, 20.925]]}, "structure_relaxed_in_r2scan": {"lattice_angstrom": [[0.0, 5.327, 0.0], [-7.689, -2.664, 0.0], [-0.707, 1.956, 36.688]], "species": ["H", "H", "H", "H", "H", "V", "V", "V", "V", "V", "V", "H", "V", "V", "V", "V", "V", "V", "Si", "Si", "Si", "Si", "Si", "C", "C", "C", "C", "C", "Si", "Si", "Si", "Si", "Si", "C", "C", "C", "C", "C", "Si", "Si", "Si", "Si", "Si", "C", "C", "C", "C", "C", "Si", "Si", "Si", "Si", "Si", "C", "C", "C", "C", "C", "Si", "Si", "Si", "Si", "Si", "C", "C", "C", "C", "C", "Si", "Si", "Si", "Si", "Si", "C", "C", "C", "C", "C", "Si", "Si", "Si", "Si", "Si", "C", "C", "C", "C", "C", "Si", "Si", "Si", "Si", "Si", "C", "C", "C", "C", "C", "Si", "Si", "Si", "Si", "Si", "V", "V", "V", "V", "V", "H", "H", "H", "H", "C", "H", "H", "V", "V", "V", "V", "V", "V", "H", "V", "V", "V", "H", "H", "H", "V", "V", "V", "V", "V", "V", "H", "H", "H", "V", "V", "V", "V", "V", "V", "H", "H", "H", "V", "V", "V"], "cartesian_positions_angstrom": [[-7.38, -2.062, -16.298], [-6.61, -0.581, -14.039], [-2.546, 3.364, -14.048], [-7.448, 1.44, -14.02], [-5.06, 2.512, -13.598], [-1.881, -0.32, -13.704], [-4.328, -1.189, -13.694], [-0.668, 2.562, -13.702], [-3.199, 1.717, -13.681], [-5.679, 0.865, -13.677], [-6.983, -2.216, -13.62], [-1.239, 3.766, -12.551], [-1.277, 1.072, -11.523], [-6.265, -0.584, -11.534], [-5.001, 2.538, -11.544], [-3.776, 0.286, -11.496], [-7.622, 1.564, -11.487], [-2.55, 3.362, -11.457], [-4.577, -1.17, -9.757], [-0.182, 2.136, -9.743], [-1.623, 4.73, -9.729], [-5.952, 1.337, -9.747], [-3.086, 1.797, -9.732], [-0.024, 1.825, -7.877], [-6.119, 1.718, -7.882], [-4.593, -0.932, -7.872], [-1.555, 4.492, -7.846], [-3.078, 1.778, -7.843], [-6.155, -1.793, -7.307], [-0.003, 3.582, -7.241], [-4.597, 0.857, -7.227], [-3.068, 3.549, -7.218], [-1.539, 0.918, -7.219], [-1.532, 0.893, -5.332], [-6.158, -1.78, -5.38], [-7.687, 0.895, -5.349], [-3.07, 3.549, -5.327], [-4.609, 0.88, -5.336], [-7.685, -0.884, -4.729], [-4.617, -0.895, -4.73], [-6.152, 1.779, -4.731], [-1.532, 4.441, -4.719], [-3.07, 1.772, -4.718], [-7.69, -0.888, -2.836], [-4.614, -0.888, -2.836], [-6.152, 1.776, -2.836], [-1.538, 4.44, -2.836], [-3.076, 1.776, -2.836], [-6.152, 0.0, -2.205], [-3.076, 0.0, -2.205], [-4.614, 2.664, -2.205], [0.0, 0.0, -2.205], [-1.538, 2.664, -2.205], [-6.152, 0.0, -0.312], [-3.076, 0.0, -0.312], [-4.614, 2.664, -0.312], [0.0, 0.0, -0.312], [-1.538, 2.664, -0.312], [-7.69, -0.888, 0.312], [-4.614, -0.888, 0.312], [-6.152, 1.776, 0.312], [-1.538, 4.44, 0.312], [-3.076, 1.776, 0.312], [-7.69, -0.888, 2.199], [-4.614, -0.888, 2.199], [-6.152, 1.776, 2.199], [-1.538, 4.44, 2.199], [-3.076, 1.776, 2.199], [-1.538, 0.888, 2.83], [-6.152, -1.776, 2.83], [-7.69, 0.888, 2.83], [-3.076, 3.552, 2.83], [-4.614, 0.888, 2.83], [-1.536, 0.888, 4.728], [-6.149, -1.781, 4.726], [-7.69, 0.888, 4.726], [-3.078, 3.552, 4.728], [-4.613, 0.888, 4.729], [-7.686, -0.888, 5.339], [-4.616, -0.889, 5.345], [-6.153, 1.773, 5.345], [-1.538, 4.44, 5.34], [-3.074, 1.776, 5.343], [-6.148, 1.779, 7.238], [-1.54, 4.444, 7.232], [-4.612, -0.894, 7.238], [-3.071, 1.775, 7.236], [-7.689, -0.887, 7.232], [-3.079, -0.001, 7.858], [-7.688, 2.665, 7.857], [-1.536, 2.67, 7.857], [-6.149, 0.0, 7.852], [-4.608, 2.658, 7.867], [-6.15, -0.008, 9.742], [-7.683, 2.666, 9.749], [-1.547, 2.678, 9.748], [-4.616, 2.653, 9.758], [-3.088, -0.002, 9.748], [-7.696, -0.867, 10.367], [-3.073, 1.768, 10.383], [-1.543, 4.464, 10.376], [-4.616, -0.904, 10.394], [-6.153, 1.754, 10.395], [-0.071, 0.103, 12.182], [-6.144, -0.125, 12.249], [-1.552, 2.694, 12.194], [-4.606, 2.566, 12.211], [-3.009, 0.049, 12.282], [-6.143, -1.96, 12.659], [-3.125, 3.592, 12.712], [-4.658, 0.793, 12.719], [-0.23, 3.674, 13.096], [-1.413, 1.02, 13.268], [-6.1, -0.636, 13.976], [-4.564, 2.377, 14.068], [-0.105, 2.29, 14.404], [-3.774, 3.954, 14.425], [-1.204, 4.75, 14.461], [-5.133, 0.709, 14.496], [-6.35, 2.935, 14.467], [-2.746, 1.542, 14.581], [-1.912, 3.13, 14.81], [-3.264, -0.068, 16.589], [-5.825, -0.958, 16.587], [-0.677, 0.776, 16.606], [-5.173, 0.716, 16.583], [-7.722, -0.209, 16.587], [-2.648, 1.611, 16.59], [-4.461, 2.384, 16.616], [-6.995, 1.44, 16.588], [-1.875, 3.225, 16.609], [-2.641, 1.453, 18.704], [-5.193, 0.555, 18.708], [-0.058, 2.332, 18.673], [-4.5, 2.217, 18.693], [-7.034, 1.319, 18.6], [-1.925, 3.108, 18.52], [-3.815, 3.883, 18.71], [-6.361, 2.985, 18.726], [-1.249, 4.767, 18.72], [-2.058, 2.979, 20.879], [-4.543, 2.113, 20.837], [-7.058, 1.227, 20.855], [-3.859, 3.76, 20.896], [-6.399, 2.871, 20.868], [-1.303, 4.601, 20.816], [-3.183, 0.082, 20.81], [-5.708, -0.803, 20.856], [-0.621, 0.903, 20.853]]}}, {"contact_face": "(111)", "contact_strains_percent": [4.6, -0.3], "area_angstrom2": 57.4, "formula": "C53H27Si56V55", "electron_barrier_eV": 0.66, "hole_barrier_eV": 2.48, "interface_energy_J_per_m2": 1.39, "rough_electron_barrier_at_the_opposite_face_eV": 1.25, "k_mesh": [6, 4, 1], "largest_force_eV_per_angstrom": 0.135, "relaxation_settled": true, "thickest_mixed_layer_angstrom": 1.2, "contact_atoms": 82, "contact_atoms_over_3.6_angstrom_from_the_semiconductors": 44, "structure_from_the_learned_potential": {"lattice_angstrom": [[0.0, 5.327, 0.0], [-10.765, -2.664, 0.0], [-1.99, -2.436, 33.955]], "species": ["V", "V", "V", "H", "V", "V", "V", "V", "V", "H", "H", "H", "H", "H", "H", "V", "V", "V", "V", "V", "V", "V", "V", "Si", "Si", "Si", "Si", "Si", "Si", "Si", "C", "C", "C", "C", "C", "C", "C", "Si", "Si", "Si", "Si", "Si", "Si", "Si", "C", "C", "C", "C", "C", "C", "C", "Si", "Si", "Si", "Si", "Si", "Si", "Si", "C", "C", "C", "C", "C", "C", "C", "Si", "Si", "Si", "Si", "Si", "Si", "Si", "C", "C", "C", "C", "C", "C", "C", "Si", "Si", "Si", "Si", "Si", "Si", "Si", "C", "C", "C", "C", "C", "C", "C", "Si", "Si", "Si", "Si", "Si", "Si", "Si", "C", "C", "C", "C", "C", "C", "C", "Si", "Si", "Si", "Si", "Si", "Si", "Si", "C", "C", "C", "C", "C", "C", "C", "Si", "Si", "Si", "Si", "Si", "Si", "Si", "V", "V", "V", "V", "V", "C", "V", "V", "H", "H", "C", "C", "C", "H", "V", "V", "V", "V", "V", "V", "V", "V", "H", "H", "H", "V", "V", "V", "V", "H", "H", "H", "H", "V", "V", "V", "V", "H", "H", "V", "V", "V", "V", "H", "H", "H", "H", "V", "V", "V", "V", "V", "V", "V", "V", "H", "H", "H", "H", "V", "V", "V", "V"], "cartesian_positions_angstrom": [[-10.356, -0.143, -13.75], [-7.661, -0.857, -13.726], [-10.388, 2.425, -13.737], [-0.796, 1.2, -13.753], [-7.781, 1.749, -13.708], [-4.96, 4.012, -13.669], [-2.292, 3.256, -13.667], [-5.115, 1.181, -13.662], [-2.435, 0.45, -13.644], [-6.409, 2.923, -13.586], [-3.903, 2.508, -13.522], [-9.094, -0.758, -12.678], [-10.691, -2.528, -12.022], [-2.149, 2.824, -11.908], [-7.726, 1.817, -11.884], [-3.883, 2.343, -11.59], [-0.811, 3.965, -11.613], [-1.146, 1.361, -11.602], [-3.655, -0.271, -11.583], [-6.349, 3.006, -11.585], [-6.355, 0.268, -11.577], [-9.028, 0.593, -11.556], [-9.036, -2.04, -11.494], [-7.67, -0.887, -9.823], [-10.505, -0.636, -9.81], [-4.941, -1.123, -9.809], [-5.654, 1.645, -9.742], [-1.764, 4.757, -9.681], [-9.673, 1.881, -9.682], [-2.915, 1.476, -9.669], [-7.691, -0.898, -7.919], [-4.657, -0.94, -7.908], [-10.732, -0.839, -7.898], [-6.096, 1.742, -7.891], [-9.278, 1.81, -7.852], [-1.572, 4.464, -7.821], [-3.045, 1.752, -7.813], [-7.689, 0.887, -7.313], [-3.104, 3.54, -7.246], [-6.166, 3.522, -7.247], [-9.225, -1.745, -7.24], [-4.595, 0.838, -7.224], [-1.501, 0.909, -7.21], [-0.025, 3.568, -7.21], [-1.518, 0.897, -5.333], [-9.226, -1.765, -5.355], [-10.774, 0.892, -5.336], [-6.16, 3.54, -5.36], [-7.692, 0.89, -5.396], [-3.085, 3.549, -5.354], [-4.608, 0.869, -5.345], [-10.758, -0.881, -4.707], [-7.689, -0.883, -4.728], [-9.225, 1.78, -4.73], [-4.62, -0.901, -4.716], [-6.156, 1.765, -4.729], [-1.545, 4.443, -4.715], [-3.073, 1.772, -4.719], [-10.765, -0.888, -2.836], [-7.69, -0.888, -2.836], [-9.227, 1.776, -2.836], [-4.614, -0.888, -2.836], [-6.152, 1.776, -2.836], [-1.538, 4.44, -2.836], [-3.076, 1.776, -2.836], [-9.227, 0.0, -2.205], [-6.152, 0.0, -2.205], [-7.69, 2.664, -2.205], [-3.076, 0.0, -2.205], [-4.614, 2.664, -2.205], [0.0, 0.0, -2.205], [-1.538, 2.664, -2.205], [-9.227, 0.0, -0.312], [-6.152, 0.0, -0.312], [-7.69, 2.664, -0.312], [-3.076, 0.0, -0.312], [-4.614, 2.664, -0.312], [0.0, 0.0, -0.312], [-1.538, 2.664, -0.312], [-10.765, -0.888, 0.312], [-7.69, -0.888, 0.312], [-9.227, 1.776, 0.312], [-4.614, -0.888, 0.312], [-6.152, 1.776, 0.312], [-1.538, 4.44, 0.312], [-3.076, 1.776, 0.312], [-10.765, -0.888, 2.199], [-7.69, -0.888, 2.199], [-9.227, 1.776, 2.199], [-4.614, -0.888, 2.199], [-6.152, 1.776, 2.199], [-1.538, 4.44, 2.199], [-3.076, 1.776, 2.199], [-1.538, 0.888, 2.83], [-9.227, -1.776, 2.83], [-10.765, 0.888, 2.83], [-6.152, 3.552, 2.83], [-7.69, 0.888, 2.83], [-3.076, 3.552, 2.83], [-4.614, 0.888, 2.83], [-1.542, 0.882, 4.747], [-9.234, -1.785, 4.739], [-10.767, 0.879, 4.75], [-6.147, 3.569, 4.721], [-7.683, 0.892, 4.732], [-3.081, 3.561, 4.752], [-4.604, 0.9, 4.728], [-10.773, -0.903, 5.355], [-7.691, -0.89, 5.321], [-9.225, 1.763, 5.345], [-4.622, -0.864, 5.352], [-6.136, 1.796, 5.31], [-1.539, 4.434, 5.365], [-3.072, 1.784, 5.354], [-6.122, 1.819, 7.19], [-7.697, -0.896, 7.208], [-9.223, 1.734, 7.259], [-0.023, 1.728, 7.262], [-3.07, 1.8, 7.26], [-1.548, 4.422, 7.276], [-4.651, -0.825, 7.264], [-7.66, 2.645, 7.78], [-9.248, -0.063, 7.804], [-6.233, 0.092, 7.82], [-3.084, 0.02, 7.842], [-4.593, 2.722, 7.844], [-10.758, 2.61, 7.88], [-1.533, 2.646, 7.884], [-7.84, -1.091, 9.601], [-10.68, -0.997, 9.743], [-3.024, 1.645, 9.747], [-8.908, 1.536, 9.78], [-4.825, -0.618, 9.717], [-6.743, 0.509, 9.669], [-1.488, 4.355, 9.808], [-5.92, 2.242, 9.832], [-2.539, 3.113, 10.721], [-1.404, 1.487, 10.77], [-10.654, 0.726, 10.77], [-9.047, -2.021, 10.776], [-3.231, -0.014, 10.808], [-4.408, 2.199, 10.82], [-3.962, 3.684, 11.782], [-7.044, 0.635, 11.7], [-7.104, 3.18, 11.81], [-1.699, 0.289, 12.031], [-1.373, 2.786, 12.061], [-9.546, -0.524, 12.018], [-9.814, 2.064, 12.062], [-4.35, 0.99, 12.131], [-5.53, -0.528, 12.123], [-2.41, 4.081, 12.641], [-0.389, 5.132, 13.113], [-2.939, 4.497, 14.228], [-5.655, -0.455, 13.998], [-8.319, 0.231, 14.059], [-0.268, 3.701, 14.234], [-4.356, 0.811, 14.039], [-7.29, 1.642, 14.497], [-9.392, 1.594, 13.737], [-1.822, 0.526, 14.508], [-5.703, 2.225, 14.012], [-8.407, 2.99, 14.122], [-0.158, 1.206, 14.202], [-2.876, 1.918, 14.158], [-7.202, -1.107, 14.494], [-4.254, 3.283, 14.431], [-1.682, 0.024, 16.262], [-4.43, 0.691, 16.23], [-7.048, 1.286, 16.229], [-9.737, 1.963, 16.219], [-3.097, 1.928, 16.239], [-5.555, 2.257, 15.937], [-8.445, 3.225, 16.281], [-0.433, 1.326, 16.232], [-4.244, 3.481, 16.252], [-6.875, -1.227, 16.232], [-9.579, -0.563, 16.21], [-1.52, 2.84, 16.23], [-0.359, 0.991, 18.241], [-3.065, 1.681, 18.244], [-5.747, 2.404, 18.285], [-8.433, 3.013, 18.236], [-1.461, 2.51, 18.255], [-4.145, 3.188, 18.124], [-6.913, -1.359, 18.168], [-9.596, -0.732, 18.278], [-2.931, 4.495, 18.276], [-5.59, -0.145, 18.277], [-8.257, 0.483, 18.237], [-0.179, 3.787, 18.233]]}, "structure_relaxed_in_r2scan": {"lattice_angstrom": [[0.0, 5.327, 0.0], [-10.765, -2.664, 0.0], [-2.01, -2.449, 33.945]], "species": ["V", "V", "V", "H", "V", "V", "V", "V", "V", "H", "H", "H", "H", "H", "H", "V", "V", "V", "V", "V", "V", "V", "V", "Si", "Si", "Si", "Si", "Si", "Si", "Si", "C", "C", "C", "C", "C", "C", "C", "Si", "Si", "Si", "Si", "Si", "Si", "Si", "C", "C", "C", "C", "C", "C", "C", "Si", "Si", "Si", "Si", "Si", "Si", "Si", "C", "C", "C", "C", "C", "C", "C", "Si", "Si", "Si", "Si", "Si", "Si", "Si", "C", "C", "C", "C", "C", "C", "C", "Si", "Si", "Si", "Si", "Si", "Si", "Si", "C", "C", "C", "C", "C", "C", "C", "Si", "Si", "Si", "Si", "Si", "Si", "Si", "C", "C", "C", "C", "C", "C", "C", "Si", "Si", "Si", "Si", "Si", "Si", "Si", "C", "C", "C", "C", "C", "C", "C", "Si", "Si", "Si", "Si", "Si", "Si", "Si", "V", "V", "V", "V", "V", "C", "V", "V", "H", "H", "C", "C", "C", "H", "V", "V", "V", "V", "V", "V", "V", "V", "H", "H", "H", "V", "V", "V", "V", "H", "H", "H", "H", "V", "V", "V", "V", "H", "H", "V", "V", "V", "V", "H", "H", "H", "H", "V", "V", "V", "V", "V", "V", "V", "V", "H", "H", "H", "H", "V", "V", "V", "V"], "cartesian_positions_angstrom": [[-10.342, -0.139, -13.741], [-7.624, -0.859, -13.737], [-10.394, 2.411, -13.722], [-0.792, 1.215, -13.831], [-7.791, 1.738, -13.708], [-4.947, 3.978, -13.662], [-2.259, 3.275, -13.68], [-5.09, 1.146, -13.645], [-2.428, 0.451, -13.633], [-6.353, 2.836, -13.665], [-3.834, 2.439, -13.586], [-9.063, -0.757, -12.701], [-10.68, -2.532, -12.019], [-2.098, 2.794, -11.961], [-7.735, 1.85, -11.864], [-3.838, 2.399, -11.551], [-0.761, 3.932, -11.583], [-1.134, 1.347, -11.532], [-3.614, -0.257, -11.558], [-6.345, 3.032, -11.57], [-6.363, 0.273, -11.567], [-9.008, 0.595, -11.54], [-9.02, -2.022, -11.497], [-7.678, -0.892, -9.828], [-10.48, -0.618, -9.8], [-4.925, -1.112, -9.811], [-5.668, 1.653, -9.753], [-1.806, 4.727, -9.697], [-9.664, 1.894, -9.685], [-2.876, 1.498, -9.668], [-7.686, -0.899, -7.913], [-4.656, -0.935, -7.903], [-10.731, -0.833, -7.888], [-6.094, 1.748, -7.893], [-9.282, 1.814, -7.851], [-1.581, 4.466, -7.832], [-3.043, 1.75, -7.812], [-7.688, 0.887, -7.324], [-3.106, 3.541, -7.253], [-6.163, 3.527, -7.251], [-9.224, -1.739, -7.245], [-4.596, 0.842, -7.228], [-1.502, 0.909, -7.217], [-0.029, 3.573, -7.217], [-1.518, 0.896, -5.329], [-9.225, -1.763, -5.348], [-10.776, 0.895, -5.332], [-6.162, 3.543, -5.352], [-7.692, 0.893, -5.391], [-3.087, 3.548, -5.349], [-4.609, 0.87, -5.339], [-10.758, -0.88, -4.714], [-7.69, -0.881, -4.735], [-9.225, 1.783, -4.736], [-4.62, -0.9, -4.722], [-6.157, 1.768, -4.735], [-1.544, 4.443, -4.722], [-3.072, 1.773, -4.725], [-10.765, -0.888, -2.836], [-7.69, -0.888, -2.836], [-9.227, 1.776, -2.836], [-4.614, -0.888, -2.836], [-6.152, 1.776, -2.836], [-1.538, 4.44, -2.836], [-3.076, 1.776, -2.836], [-9.227, 0.0, -2.205], [-6.152, 0.0, -2.205], [-7.69, 2.664, -2.205], [-3.076, 0.0, -2.205], [-4.614, 2.664, -2.205], [0.0, 0.0, -2.205], [-1.538, 2.664, -2.205], [-9.227, 0.0, -0.312], [-6.152, 0.0, -0.312], [-7.69, 2.664, -0.312], [-3.076, 0.0, -0.312], [-4.614, 2.664, -0.312], [0.0, 0.0, -0.312], [-1.538, 2.664, -0.312], [-10.765, -0.888, 0.312], [-7.69, -0.888, 0.312], [-9.227, 1.776, 0.312], [-4.614, -0.888, 0.312], [-6.152, 1.776, 0.312], [-1.538, 4.44, 0.312], [-3.076, 1.776, 0.312], [-10.765, -0.888, 2.199], [-7.69, -0.888, 2.199], [-9.227, 1.776, 2.199], [-4.614, -0.888, 2.199], [-6.152, 1.776, 2.199], [-1.538, 4.44, 2.199], [-3.076, 1.776, 2.199], [-1.538, 0.888, 2.83], [-9.227, -1.776, 2.83], [-10.765, 0.888, 2.83], [-6.152, 3.552, 2.83], [-7.69, 0.888, 2.83], [-3.076, 3.552, 2.83], [-4.614, 0.888, 2.83], [-1.544, 0.886, 4.734], [-9.231, -1.782, 4.728], [-10.765, 0.876, 4.732], [-6.147, 3.569, 4.716], [-7.681, 0.89, 4.717], [-3.085, 3.56, 4.741], [-4.604, 0.898, 4.725], [-10.773, -0.904, 5.358], [-7.691, -0.888, 5.327], [-9.222, 1.764, 5.338], [-4.622, -0.865, 5.371], [-6.137, 1.796, 5.31], [-1.538, 4.434, 5.35], [-3.074, 1.788, 5.368], [-6.131, 1.818, 7.167], [-7.695, -0.882, 7.202], [-9.213, 1.747, 7.228], [-0.022, 1.732, 7.242], [-3.071, 1.816, 7.263], [-1.534, 4.425, 7.228], [-4.639, -0.829, 7.28], [-7.654, 2.656, 7.805], [-9.255, -0.045, 7.805], [-6.233, 0.107, 7.84], [-3.056, 0.025, 7.864], [-4.611, 2.711, 7.906], [-10.757, 2.608, 7.908], [-1.525, 2.669, 7.908], [-7.843, -1.102, 9.635], [-10.62, -0.933, 9.696], [-2.971, 1.6, 9.788], [-8.907, 1.531, 9.864], [-4.859, -0.617, 9.723], [-6.798, 0.54, 9.691], [-1.473, 4.343, 9.951], [-5.942, 2.27, 9.928], [-2.555, 3.086, 10.762], [-1.341, 1.371, 10.758], [-10.613, 0.705, 10.848], [-9.047, -2.025, 10.85], [-3.291, -0.049, 10.846], [-4.382, 2.212, 10.827], [-4.02, 3.646, 11.889], [-7.104, 0.619, 11.716], [-7.06, 3.18, 11.863], [-1.756, 0.205, 12.075], [-1.372, 2.73, 12.077], [-9.541, -0.558, 12.076], [-9.768, 2.017, 12.156], [-4.393, 1.009, 12.135], [-5.612, -0.561, 12.155], [-2.446, 3.96, 12.704], [-0.39, 5.1, 13.124], [-2.96, 4.493, 14.253], [-5.67, -0.449, 14.04], [-8.354, 0.281, 14.109], [-0.314, 3.672, 14.269], [-4.392, 0.84, 14.132], [-7.271, 1.644, 14.517], [-9.458, 1.68, 13.959], [-1.812, 0.491, 14.514], [-5.688, 2.254, 14.046], [-8.363, 3.028, 14.174], [-0.178, 1.184, 14.229], [-2.888, 1.882, 14.151], [-7.229, -1.013, 14.542], [-4.324, 3.365, 14.389], [-1.702, 0.018, 16.278], [-4.429, 0.69, 16.23], [-7.079, 1.273, 16.25], [-9.766, 1.946, 16.244], [-3.101, 1.917, 16.232], [-5.611, 2.303, 16.09], [-8.441, 3.165, 16.263], [-0.404, 1.259, 16.254], [-4.247, 3.488, 16.252], [-6.895, -1.249, 16.26], [-9.588, -0.566, 16.234], [-1.528, 2.818, 16.255], [-0.361, 0.967, 18.251], [-3.08, 1.67, 18.242], [-5.762, 2.356, 18.257], [-8.433, 2.97, 18.237], [-1.482, 2.507, 18.25], [-4.2, 3.232, 18.18], [-6.938, -1.363, 18.248], [-9.588, -0.781, 18.261], [-2.931, 4.486, 18.259], [-5.598, -0.174, 18.273], [-8.271, 0.444, 18.26], [-0.192, 3.771, 18.239]]}}, {"contact_face": "(11-1)", "contact_strains_percent": [6.7, -1.3], "area_angstrom2": 41.0, "formula": "C38H19Si41V41", "electron_barrier_eV": 0.82, "hole_barrier_eV": 2.32, "interface_energy_J_per_m2": 1.27, "rough_electron_barrier_at_the_opposite_face_eV": 1.2, "k_mesh": [6, 4, 1], "largest_force_eV_per_angstrom": 0.147, "relaxation_settled": true, "thickest_mixed_layer_angstrom": 1.3, "contact_atoms": 60, "contact_atoms_over_3.6_angstrom_from_the_semiconductors": 36, "structure_from_the_learned_potential": {"lattice_angstrom": [[0.0, 5.327, 0.0], [-7.689, -2.664, 0.0], [3.362, 0.756, 34.654]], "species": ["H", "H", "H", "H", "H", "V", "V", "V", "V", "V", "V", "H", "H", "V", "V", "V", "V", "V", "V", "Si", "Si", "Si", "Si", "Si", "C", "C", "C", "C", "C", "Si", "Si", "Si", "Si", "Si", "C", "C", "C", "C", "C", "Si", "Si", "Si", "Si", "Si", "C", "C", "C", "C", "C", "Si", "Si", "Si", "Si", "Si", "C", "C", "C", "C", "C", "Si", "Si", "Si", "Si", "Si", "C", "C", "C", "C", "C", "Si", "Si", "Si", "Si", "Si", "C", "C", "C", "C", "C", "Si", "Si", "Si", "Si", "Si", "C", "C", "C", "C", "C", "Si", "Si", "Si", "Si", "Si", "V", "V", "C", "C", "V", "V", "V", "Si", "C", "V", "V", "V", "V", "V", "V", "H", "H", "H", "H", "H", "H", "V", "V", "V", "V", "V", "V", "H", "H", "H", "V", "V", "V", "V", "V", "V", "H", "H", "H", "V", "V", "V", "V", "V", "V"], "cartesian_positions_angstrom": [[-6.811, -1.752, -16.382], [-4.246, -0.86, -16.322], [-1.664, 0.018, -16.374], [-3.024, 0.789, -14.112], [-5.587, -0.042, -14.088], [-7.211, -2.271, -13.789], [-4.501, -1.388, -13.749], [-4.608, 1.417, -13.764], [-7.234, 0.472, -13.731], [-2.007, 2.218, -13.728], [-1.971, -0.543, -13.699], [-6.913, -1.514, -12.216], [-4.798, 1.114, -11.996], [-0.893, 1.136, -11.59], [-0.716, 3.825, -11.624], [-5.833, 2.495, -11.687], [-3.277, 3.159, -11.628], [-5.88, -0.242, -11.569], [-3.251, 0.377, -11.557], [-4.564, -1.107, -9.804], [-1.876, 4.639, -9.765], [-2.634, 1.87, -9.739], [-6.496, 1.496, -9.729], [-7.559, -0.643, -9.683], [-4.606, -0.933, -7.906], [-3.02, 1.791, -7.878], [-1.58, 4.471, -7.873], [-6.184, 1.751, -7.876], [-7.671, -0.881, -7.821], [-4.6, 0.872, -7.314], [-6.142, -1.792, -7.245], [-0.029, 3.559, -7.22], [-3.078, 3.551, -7.22], [-1.523, 0.892, -7.205], [-1.533, 0.887, -5.334], [-6.147, -1.782, -5.358], [-7.701, 0.893, -5.342], [-3.076, 3.55, -5.344], [-4.609, 0.884, -5.396], [-7.685, -0.888, -4.716], [-4.614, -0.887, -4.725], [-6.147, 1.771, -4.728], [-1.542, 4.44, -4.707], [-3.079, 1.772, -4.722], [-7.69, -0.888, -2.836], [-4.614, -0.888, -2.836], [-6.152, 1.776, -2.836], [-1.538, 4.44, -2.836], [-3.076, 1.776, -2.836], [-6.152, 0.0, -2.205], [-3.076, 0.0, -2.205], [-4.614, 2.664, -2.205], [0.0, 0.0, -2.205], [-1.538, 2.664, -2.205], [-6.152, 0.0, -0.312], [-3.076, 0.0, -0.312], [-4.614, 2.664, -0.312], [0.0, 0.0, -0.312], [-1.538, 2.664, -0.312], [-7.69, -0.888, 0.312], [-4.614, -0.888, 0.312], [-6.152, 1.776, 0.312], [-1.538, 4.44, 0.312], [-3.076, 1.776, 0.312], [-7.69, -0.888, 2.199], [-4.614, -0.888, 2.199], [-6.152, 1.776, 2.199], [-1.538, 4.44, 2.199], [-3.076, 1.776, 2.199], [-1.538, 0.888, 2.83], [-6.152, -1.776, 2.83], [-7.69, 0.888, 2.83], [-3.076, 3.552, 2.83], [-4.614, 0.888, 2.83], [-1.541, 0.885, 4.734], [-6.146, -1.777, 4.736], [-7.69, 0.889, 4.733], [-3.078, 3.556, 4.749], [-4.609, 0.896, 4.733], [-7.691, -0.895, 5.327], [-4.617, -0.868, 5.342], [-6.153, 1.771, 5.342], [-1.537, 4.439, 5.358], [-3.068, 1.778, 5.35], [-0.013, 1.741, 7.201], [-6.157, 1.75, 7.246], [-3.064, 1.781, 7.268], [-4.641, -0.84, 7.254], [-1.542, 4.43, 7.27], [-4.621, 2.706, 7.733], [-1.508, 2.631, 7.862], [-6.229, -0.035, 7.866], [-7.687, 2.641, 7.896], [-3.079, -0.006, 7.904], [-5.862, 1.813, 9.623], [-3.312, 2.12, 9.694], [-1.437, 1.814, 9.829], [-6.489, -0.033, 9.812], [-4.657, -0.866, 9.788], [-0.591, 3.602, 10.156], [-7.467, -1.729, 10.254], [-2.319, 0.07, 10.435], [-4.732, 2.686, 10.959], [-6.376, 0.16, 11.996], [-1.285, 1.904, 12.137], [-3.91, 1.121, 12.061], [-3.613, 3.824, 12.11], [-6.273, 2.877, 12.243], [-1.164, 4.583, 12.329], [-5.238, -1.032, 12.668], [-7.196, 1.496, 12.772], [-2.645, 1.504, 13.228], [-6.694, -0.231, 13.727], [-3.471, -1.122, 13.817], [-0.932, -0.203, 13.964], [-2.509, 2.802, 14.395], [-5.062, 1.938, 14.375], [-7.596, 1.067, 14.46], [-2.554, 0.249, 14.476], [-5.077, -0.601, 14.413], [-7.638, -1.498, 14.477], [-4.971, 3.302, 15.476], [-7.564, 2.408, 15.568], [-2.395, 4.126, 15.546], [-1.199, 2.009, 16.557], [-3.773, 1.117, 16.546], [-6.315, 0.243, 16.555], [-1.224, -0.568, 16.66], [-3.788, -1.474, 16.615], [-6.318, -2.348, 16.603], [-3.742, 2.416, 17.722], [-6.295, 1.552, 17.708], [-1.16, 3.309, 17.724], [-7.604, -1.394, 18.791], [-2.513, 0.366, 18.811], [-5.055, -0.535, 18.828], [-7.605, 1.158, 18.85], [-2.5, 2.936, 18.848], [-5.06, 2.018, 18.868]]}, "structure_relaxed_in_r2scan": {"lattice_angstrom": [[0.0, 5.327, 0.0], [-7.689, -2.664, 0.0], [3.391, 0.743, 34.703]], "species": ["H", "H", "H", "H", "H", "V", "V", "V", "V", "V", "V", "H", "H", "V", "V", "V", "V", "V", "V", "Si", "Si", "Si", "Si", "Si", "C", "C", "C", "C", "C", "Si", "Si", "Si", "Si", "Si", "C", "C", "C", "C", "C", "Si", "Si", "Si", "Si", "Si", "C", "C", "C", "C", "C", "Si", "Si", "Si", "Si", "Si", "C", "C", "C", "C", "C", "Si", "Si", "Si", "Si", "Si", "C", "C", "C", "C", "C", "Si", "Si", "Si", "Si", "Si", "C", "C", "C", "C", "C", "Si", "Si", "Si", "Si", "Si", "C", "C", "C", "C", "C", "Si", "Si", "Si", "Si", "Si", "V", "V", "C", "C", "V", "V", "V", "Si", "C", "V", "V", "V", "V", "V", "V", "H", "H", "H", "H", "H", "H", "V", "V", "V", "V", "V", "V", "H", "H", "H", "V", "V", "V", "V", "V", "V", "H", "H", "H", "V", "V", "V", "V", "V", "V"], "cartesian_positions_angstrom": [[-6.774, -1.856, -16.388], [-4.209, -0.974, -16.349], [-1.627, -0.076, -16.394], [-2.95, 0.755, -14.165], [-5.528, -0.085, -14.159], [-7.15, -2.339, -13.803], [-4.461, -1.435, -13.738], [-4.546, 1.364, -13.762], [-7.193, 0.423, -13.724], [-1.944, 2.184, -13.72], [-1.911, -0.59, -13.69], [-6.889, -1.42, -12.317], [-4.763, 1.14, -11.987], [-0.86, 1.097, -11.573], [-0.692, 3.789, -11.605], [-5.779, 2.558, -11.675], [-3.257, 3.136, -11.599], [-5.846, -0.235, -11.521], [-3.235, 0.366, -11.552], [-4.52, -1.069, -9.791], [-1.868, 4.617, -9.754], [-2.667, 1.838, -9.733], [-6.565, 1.517, -9.753], [-7.529, -0.657, -9.698], [-4.602, -0.925, -7.894], [-3.019, 1.793, -7.871], [-1.579, 4.467, -7.862], [-6.193, 1.763, -7.895], [-7.671, -0.873, -7.827], [-4.608, 0.88, -7.327], [-6.144, -1.784, -7.26], [-0.024, 3.563, -7.224], [-3.078, 3.556, -7.22], [-1.522, 0.892, -7.213], [-1.533, 0.887, -5.329], [-6.148, -1.777, -5.356], [-7.701, 0.895, -5.334], [-3.079, 3.552, -5.334], [-4.613, 0.891, -5.392], [-7.688, -0.887, -4.723], [-4.616, -0.882, -4.734], [-6.148, 1.778, -4.735], [-1.542, 4.44, -4.714], [-3.08, 1.775, -4.729], [-7.69, -0.888, -2.836], [-4.614, -0.888, -2.836], [-6.152, 1.776, -2.836], [-1.538, 4.44, -2.836], [-3.076, 1.776, -2.836], [-6.152, 0.0, -2.205], [-3.076, 0.0, -2.205], [-4.614, 2.664, -2.205], [0.0, 0.0, -2.205], [-1.538, 2.664, -2.205], [-6.152, 0.0, -0.312], [-3.076, 0.0, -0.312], [-4.614, 2.664, -0.312], [0.0, 0.0, -0.312], [-1.538, 2.664, -0.312], [-7.69, -0.888, 0.312], [-4.614, -0.888, 0.312], [-6.152, 1.776, 0.312], [-1.538, 4.44, 0.312], [-3.076, 1.776, 0.312], [-7.69, -0.888, 2.199], [-4.614, -0.888, 2.199], [-6.152, 1.776, 2.199], [-1.538, 4.44, 2.199], [-3.076, 1.776, 2.199], [-1.538, 0.888, 2.83], [-6.152, -1.776, 2.83], [-7.69, 0.888, 2.83], [-3.076, 3.552, 2.83], [-4.614, 0.888, 2.83], [-1.537, 0.893, 4.709], [-6.146, -1.787, 4.73], [-7.694, 0.888, 4.722], [-3.085, 3.55, 4.734], [-4.614, 0.897, 4.734], [-7.691, -0.895, 5.332], [-4.62, -0.875, 5.343], [-6.16, 1.761, 5.366], [-1.543, 4.452, 5.339], [-3.062, 1.772, 5.355], [-0.023, 1.751, 7.19], [-6.162, 1.735, 7.265], [-3.047, 1.782, 7.258], [-4.65, -0.861, 7.243], [-1.554, 4.475, 7.204], [-4.607, 2.688, 7.761], [-1.498, 2.719, 7.855], [-6.236, -0.067, 7.882], [-7.704, 2.65, 7.936], [-3.085, -0.013, 7.89], [-5.833, 1.713, 9.623], [-3.244, 2.008, 9.662], [-1.425, 1.549, 10.047], [-6.513, -0.163, 9.842], [-4.663, -0.951, 9.815], [-0.618, 3.346, 10.17], [-7.455, -1.948, 10.342], [-2.271, -0.118, 10.438], [-4.662, 2.529, 10.945], [-6.336, 0.042, 11.986], [-1.265, 1.762, 12.269], [-3.878, 0.929, 12.07], [-3.539, 3.647, 12.145], [-6.188, 2.729, 12.269], [-1.113, 4.463, 12.395], [-5.142, -1.097, 12.68], [-7.134, 1.354, 12.825], [-2.714, 1.427, 13.293], [-6.629, -0.375, 13.73], [-3.402, -1.252, 13.836], [-0.891, -0.364, 14.03], [-2.434, 2.688, 14.466], [-5.02, 1.804, 14.388], [-7.554, 0.914, 14.494], [-2.514, 0.126, 14.499], [-5.024, -0.752, 14.43], [-7.59, -1.639, 14.497], [-4.948, 3.168, 15.511], [-7.493, 2.273, 15.593], [-2.368, 4.041, 15.596], [-1.151, 1.869, 16.583], [-3.728, 0.973, 16.574], [-6.272, 0.097, 16.591], [-1.158, -0.72, 16.686], [-3.735, -1.625, 16.654], [-6.267, -2.482, 16.638], [-3.596, 2.261, 17.745], [-6.145, 1.412, 17.726], [-1.005, 3.154, 17.752], [-7.55, -1.51, 18.822], [-2.445, 0.264, 18.827], [-4.994, -0.632, 18.878], [-7.494, 1.07, 18.897], [-2.39, 2.848, 18.887], [-4.953, 1.935, 18.91]]}}], "notes_on_the_results": {"notes": ["the search could add or remove atoms at the chemical potentials given, as if from a reservoir, and the interface energy includes what that gained; had the two crystals been their only source, with pure elements left over, the same cells would give 1.52 J/m², or less if those elements reacted in turn"]}, "run_times": ["structure search with the learned potential PET-MAD, 8 runs (139 to 263 atoms): 670 to 1,075 s each on 16 vCPUs (AMD EPYC, Intel Xeon).", "r²SCAN relaxation in our DFT code, 3 runs (139 to 191 atoms): 316 to 503 s each on 16 vCPUs (AMD EPYC, Intel Xeon).", "r²SCAN single point in our DFT code (149 atoms): 1,241 s on 16 vCPUs (Intel Xeon).", "r²SCAN single point in our DFT code, 2 runs (139 to 191 atoms): 97 to 410 s each on 16 vCPUs (AMD EPYC, Intel Xeon)."]}